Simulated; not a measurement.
{"formula": "C7H7BF3KO", "space_group": "Pca2_1", "property": "one free layer's structure and bands, and the energy to peel it off the crystal", "method": {"name": "r²SCAN+rVV10, with HSE06 for the gap that is marked so", "program": "dft", "known_error": "In our tests its exfoliation energies lay within the wide scatter of measurements for three crystals and 35% under the one measurement for a fourth, the gaps of 11 monolayers were on average a fifth narrower than tunnelling spectra give on a substrate (which itself narrows them), and the ionisation energies of three dichalcogenides were within 0.15 eV of the usual values on a substrate, so that with the narrow gaps their affinities came out 0.4 to 0.6 eV too large, while wide-gap BN's ionisation energy was 1.5 eV too small. Those tests were all without HSE06."}, "notes": ["X lies along the layer's a, and Y along its b.", "The layer's values leave out spin–orbit coupling.", "The shortest contact between the crystal's layers is H–H.", "The layer was relaxed with about 14 Å of vacuum between its images, keeping its symmetry, and wasn't tested for distortions or unstable vibrations. Its cell is converged to about 0.3% by its stress, with any steps made between relaxations in fixed cells.", "The space group and the ground state are the bulk crystal's, as are the sizes of the errors in the later notes, though their warnings about the method hold for the layer too.", "The remaining notes are on the crystal's structure and ground state.", "The gap in r²SCAN+rVV10 is typically 20 to 30% too narrow, by our tests."], "caution": "Some of these results are doubtful; see the notes after them.", "values": {"exfoliation_energy_meV_per_Å2": 10.8, "exfoliation_energy_meV_per_atom": 7, "layer_band_gap_eV": 4.18, "layer_gap_is_direct": null, "layer_least_direct_gap_eV": 4.19, "layer_least_direct_gap_at": "Γ", "layer_band_gap_hse06_eV": 5.0, "layer_ionisation_energy_eV": 5.4, "layer_electron_affinity_eV": 1.22, "layer_magnetic_order": "none", "layer_thickness_between_outermost_nuclei_Å": 17.15, "layer_strain_when_freed_percent": 0.0, "layer_spacing_in_the_crystal_Å": 16.91, "shortest_contact_between_layers_Å": 2.41}, "structure": {"free_layer": {"layer_group_in_its_standard_setting": "pb2_1a", "cell": {"a": 7.068, "b": 7.256, "gamma": 90.0}, "columns": ["element", "x", "y", "height_Å"], "atoms": [["K", 0.5618, 0.5057, -1.348], ["K", 0.9382, 0.0057, -1.348], ["K", 0.0618, 0.5057, 1.348], ["K", 0.4382, 0.0057, 1.348], ["H", 0.0786, 0.994, -8.575], ["H", 0.4214, 0.494, -8.575], ["H", 0.237, 0.5658, -7.474], ["H", 0.263, 0.0658, -7.474], ["H", 0.0836, 0.914, -6.887], ["H", 0.4164, 0.414, -6.887], ["H", 0.7095, 0.9485, -6.404], ["H", 0.7905, 0.4485, -6.404], ["H", 0.2337, 0.076, -5.23], ["H", 0.2663, 0.576, -5.23], ["H", 0.7075, 0.0845, -4.148], ["H", 0.7925, 0.5845, -4.148], ["H", 0.2375, 0.2138, -3.02], ["H", 0.2625, 0.7138, -3.02], ["H", 0.7375, 0.2138, 3.02], ["H", 0.7625, 0.7138, 3.02], ["H", 0.2075, 0.0845, 4.148], ["H", 0.2925, 0.5845, 4.148], ["H", 0.7337, 0.076, 5.23], ["H", 0.7663, 0.576, 5.23], ["H", 0.2095, 0.9485, 6.404], ["H", 0.2905, 0.4485, 6.404], ["H", 0.5836, 0.914, 6.887], ["H", 0.9164, 0.414, 6.887], ["H", 0.737, 0.5658, 7.474], ["H", 0.763, 0.0658, 7.474], ["H", 0.5786, 0.994, 8.575], ["H", 0.9214, 0.494, 8.575], ["B", 0.0109, 0.4864, -1.888], ["B", 0.4891, 0.9863, -1.888], ["B", 0.5109, 0.4864, 1.888], ["B", 0.9891, 0.9863, 1.888], ["C", 0.1128, 0.0307, -7.549], ["C", 0.3872, 0.5307, -7.549], ["C", 0.0084, 0.2516, -5.965], ["C", 0.4916, 0.7516, -5.965], ["C", 0.6141, 0.8963, -5.643], ["C", 0.8859, 0.3963, -5.643], ["C", 0.1351, 0.1859, -5.008], ["C", 0.3649, 0.6859, -5.008], ["C", 0.612, 0.971, -4.365], ["C", 0.888, 0.471, -4.365], ["C", 0.1354, 0.265, -3.739], ["C", 0.3646, 0.765, -3.739], ["C", 0.012, 0.4067, -3.373], ["C", 0.488, 0.9067, -3.373], ["C", 0.512, 0.4067, 3.373], ["C", 0.9879, 0.9067, 3.373], ["C", 0.6354, 0.265, 3.739], ["C", 0.8646, 0.765, 3.739], ["C", 0.112, 0.971, 4.365], ["C", 0.388, 0.471, 4.365], ["C", 0.6351, 0.1859, 5.008], ["C", 0.8649, 0.6859, 5.008], ["C", 0.1141, 0.8963, 5.643], ["C", 0.3859, 0.3963, 5.643], ["C", 0.5084, 0.2516, 5.965], ["C", 0.9916, 0.7516, 5.965], ["C", 0.6128, 0.0307, 7.549], ["C", 0.8872, 0.5307, 7.549], ["O", 0.5042, 0.6841, -7.232], ["O", 0.9958, 0.1841, -7.232], ["O", 0.0042, 0.6841, 7.232], ["O", 0.4958, 0.1841, 7.232], ["F", 0.5901, 0.1554, -1.796], ["F", 0.9099, 0.6554, -1.796], ["F", 0.1929, 0.5153, -1.324], ["F", 0.3071, 0.0153, -1.324], ["F", 0.5824, 0.8637, -0.961], ["F", 0.9176, 0.3637, -0.961], ["F", 0.0824, 0.8637, 0.961], ["F", 0.4176, 0.3637, 0.961], ["F", 0.6929, 0.5153, 1.324], ["F", 0.8071, 0.0153, 1.324], ["F", 0.0901, 0.1554, 1.796], ["F", 0.4099, 0.6554, 1.796]], "relaxed_in": "r²SCAN+rVV10"}, "bulk_crystal": {"cell": {"a": 7.068, "b": 16.914, "c": 7.256}, "sites": [["K", "4a", 0.0637, 0.0798, -0.0183], ["H", "4a", 0.0676, 0.494, 0.503], ["H", "4a", 0.0959, 0.5935, 0.5781], ["H", "4a", 0.2233, 0.2411, 0.422], ["H", "4a", 0.2352, 0.3728, 0.5646], ["H", "4a", 0.2411, 0.6881, 0.4053], ["H", "4a", 0.2512, 0.8182, 0.264], ["H", "4a", 0.2544, 0.5528, 0.4115], ["B", "4a", 0.0133, 0.8884, 0.0029], ["C", "4a", 0.0005, 0.3511, 0.7455], ["C", "4a", 0.0121, 0.801, 0.0852], ["C", "4a", 0.1081, 0.5532, 0.4607], ["C", "4a", 0.1227, 0.2552, 0.5304], ["C", "4a", 0.1298, 0.3301, 0.6081], ["C", "4a", 0.1375, 0.7028, 0.3011], ["C", "4a", 0.1415, 0.7775, 0.22], ["O", "4a", 0.0192, 0.4251, 0.8171], ["F", "4a", 0.0806, 0.0561, 0.6237], ["F", "4a", 0.0872, 0.1068, 0.3333], ["F", "4a", 0.1956, 0.921, 0.974]], "relaxed_in": "r²SCAN+rVV10", "starting_structure": "a measured one from the Crystallography Open Database"}}, "ground_state": {"method": "r²SCAN+rVV10", "program": "dft", "energy_above_hull_meV_per_atom": 201, "magnetic_order": "none"}, "notes_on_the_results": {"notes": ["The layer's gap comes out indirect, with its valence top at X and its conduction bottom at Γ, but by under 0.1 eV, too little for the method to settle.", "In HSE06, by the DFT code, at the same positions and without spin–orbit coupling, the layer's gap is 5.00 eV, direct or nearly so. The crystal's gap in HSE06 is 4.99 eV.", "The lowest empty level lies so near the vacuum's that it may be a diffuse state, which spreads out from the layer's faces. Its depth, and so the gap and the affinity, can depend much on the functional."]}, "run_times": {"this_property": ["r²SCAN+rVV10 single point, 12 runs (80 atoms): from 24 s to 36 s (both of those: 32 k-points) on 16 vCPUs (AMD EPYC), summing to 5.7 min.", "r²SCAN+rVV10 relaxation in a fixed cell, 5 runs (80 atoms): from 49 s (16 k-points, cell with vacuum, 8 steps) to 72 s (32 k-points, 8 steps) on 16 vCPUs (AMD EPYC), summing to 5.1 min.", "r²SCAN+rVV10 single point with band energies, 2 runs (80 atoms, 16 k-points, cell with vacuum): 43 s (bands at 20 k-points) and 48 s (bands at 25 k-points) on 16 vCPUs (AMD EPYC).", "HSE06 single point with band energies, 2 runs (80 atoms): 51 s (8 k-points, bands at 3 k-points) and 53 s (9 k-points, bands at 1 k-point, cell with vacuum) on 32 vCPUs (AMD EPYC).", "Together these used 4.2 vCPU-hours."]}}